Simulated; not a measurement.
{"formula": "NbPdB", "space_group": "Cmcm", "property": "orbital make-up of the electronic states", "method": {"name": "r²SCAN, with Löwdin's projections of the states", "program": "our DFT code", "known_error": "In our tests on 61 crystals, our DFT code and VASP agreed within 0.05 eV on a centre and 1 point on a share nine times in ten, but another choice of orbitals often changes a share by 10 to 60% of itself, and typically moves a centre by 0.1 eV, or by 0.3 for an early metal's d and 0.7 for a metal's p."}, "notes": ["Our DFT code projects the states on free atoms' orbitals, made orthogonal by Löwdin's method, and our own script averages over energy, so counts and shares are approximate.", "A shell's centre is the mean energy of the middle 80% of its filled states, over all its element's atoms, and its marks are the means around their 10% and 90% points. Its count includes its share of the bonds, so a formally empty shell has one too.", "Energies are from the Fermi level, and states are counted down to −12 eV, or −17 for Nb 4d and B 2p. A shell may have gaps between its marks, so its centre is a mean and needn't be a level. Weight in a distant band can pull a mark far out, and the centre too.", "Densities of states are of both spins, and are converged to about 5%, except beside narrow peaks and in dips. Those at the Fermi level are averaged over about 0.1 eV, so beside a steep edge they take in its tail.", "The rest of the states lies in shells that aren't named, such as most elements' outer s, or in no orbital, as between the atoms. Most metals' empty p shells aren't projected on, so their neighbours' counts and shares take in part of that weight."], "values": {"filled_shells": {"Nb 4d": {"electrons_per_atom": 4.0, "centre_eV": -3.26, "lower_mark_eV": -7.0, "upper_mark_eV": -0.6}, "Pd 4d": {"electrons_per_atom": 9.2, "centre_eV": -3.4, "lower_mark_eV": -5.1, "upper_mark_eV": -1.4}, "B 2p": {"electrons_per_atom": 2.5, "centre_eV": -4.75, "lower_mark_eV": -8.7, "upper_mark_eV": -1.7}}, "states_at_the_fermi_level_per_eV_per_atom": 0.45, "mean_states_per_eV_per_atom_in_ranges_from_the_fermi_level": {"−1.5 to 0 eV": 0.54, "−0.3 to 0 eV": 0.39, "0 to 0.3 eV": 0.42, "0 to 1.5 eV": 0.42}, "shares_at_the_fermi_level_percent": {"Nb 4d": 64, "Pd 4d": 21, "B 2p": 6, "the rest": 9}, "states_at_the_fermi_level_per_eV_per_atom_of_its_element": {"Nb 4d": 0.85, "Pd 4d": 0.28, "B 2p": 0.081}}, "structure": {"cell": {"a": 3.387, "b": 14.231, "c": 3.107}, "sites": [["Nb", "4c", 0, 0.0903, 0.25], ["Pd", "4c", 0, 0.3025, 0.25], ["B", "4c", 0, 0.4696, 0.25]], "relaxed_in": "r²SCAN", "starting_structure": "a calculated one, made by putting other elements into a structure from the Materials Project or the Crystallography Open Database and relaxing it with the learned potential PET-OMat"}, "ground_state": {"method": "r²SCAN", "program": "our DFT code", "energy_above_hull_meV_per_atom": 0, "magnetic_order": "none"}, "notes_on_the_results": {"notes": ["Within 1.5 eV of the Fermi level the density of states, per eV and atom and averaged over about 0.1 eV, is highest (0.88) at the lower end of that range. Within 1.5 eV of the Fermi level it is lowest (0.31) at +0.50 eV."]}, "run_times": {"this_property": ["Our DFT code, r²SCAN single point with density of states (6 atoms, 11×11×11 k-mesh, 8,400-point k-mesh for the density of states): 21 s on 16 vCPUs (AMD EPYC)."]}}